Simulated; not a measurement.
{"formula": "Ba2MnF6", "space_group": "P-3m1", "property": "Bader charges", "method": {"name": "r²SCAN+U (U = 1.7 eV on Mn), with Bader's analysis of the density", "program": "our DFT code", "known_error": "In our tests on over 100 crystals, our DFT code's and VASP's mean charges of an element differed by 0.01 e in the median, and by about 0.3 e at most, in perchlorates, where our DFT code's match a calculation with all the electrons."}, "notes": ["A Bader charge is not an oxidation state: in a salt it's usually smaller, and in an alloy it also counts how the atoms share the space.", "Our own script averages the atoms' charges, and gives any maximum of the density on a bond between two like atoms of a non-metal or metalloid to those atoms.", "The remaining notes are on the crystal's structure and ground state.", "In our tests on five chlorides and bromides, the gap in r²SCAN with a U was up to 1.5 eV too narrow. We have tested no fluoride, whose gap may be several eV too narrow.", "r²SCAN+U can choose the wrong magnetic order, or give one to a crystal that really has none."], "caution": "The crystal's structure or ground state is in some doubt; see the notes after the results.", "values": {"mean_charges_e": {"Ba": 1.72, "Mn": 1.62, "F": -0.85}, "mean_basin_volumes_Å3": {"Ba": 22.4, "Mn": 9.8, "F": 13.5}}, "structure": {"cell": {"a": 5.949, "c": 4.426}, "sites": [["Ba", "2d", "1/3", "2/3", 0.2677], ["Mn", "1a", 0, 0, 0], ["F", "6i", 0.1768, 0.8232, 0.7619]], "relaxed_in": "r²SCAN+U (U = 1.7 eV on Mn)", "starting_structure": "a calculated one from the Alexandria database"}, "ground_state": {"method": "r²SCAN+U", "program": "our DFT code", "energy_above_hull_meV_per_atom": 12, "magnetic_order": "antiferromagnetic", "kind_of_order_is_decided_in_this_method": false}, "notes_on_the_results": {"notes": ["The remaining notes are on the crystal's structure and ground state.", "The magnetic order is undecided, since the lowest states are too close to rank with confidence.", "The gap depends on the order: in r²SCAN+U and on the same k-points, another state, with a net moment of 5.0 μB per formula unit, has a gap that is 0.17 eV narrower."]}, "run_times": {"this_property": ["Our DFT code, r²SCAN+U single point with Bader charges (18 atoms, 240 k-points, spin-polarised): 40 s on 16 vCPUs (AMD EPYC)."]}}